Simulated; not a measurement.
{"formula": "Eu5Pt2", "space_group": "C2/c", "property": "magnetic ground state among collinear orders", "method": {"name": "r²SCAN", "program": "dft", "known_error": "On compounds whose moments are Eu's in our tests, it told rightly whether a magnet has a net moment or is an antiferromagnet in 40 of 65, gave a net moment to 25 of the 51 antiferromagnets, and gave moments to all 6 that have no magnetic order. Its competing phases and elements may have used any of our builds. Put on one zero, their energies agreed within 0.13 meV per atom in nine of ten, but about one magnetic run in fifty ended in another state."}, "notes": ["The moments are spins alone, and a site's is that within a sphere whose radius is about 0.4 of its atom's shortest bond.", "A label such as Eu1 counts that element's sites, in the structure's order.", "The values with spin–orbit coupling rest on a further run, with no atom moved and the spins started along c. All the others leave it out.", "The polarisation is averaged over about 0.1 eV.", "Eu's filled 4f levels lie too high, and can add states of one spin at the Fermi level, so the polarisation may be far too large.", "r²SCAN puts Eu's filled 4f levels too high, which narrows the gap of a compound of divalent Eu or closes it, and its volume can be 5% too small.", "r²SCAN can choose the wrong magnetic order in a metal."], "caution": "Some of these results are doubtful; see the notes after them.", "values": {"magnetic_order": "ferromagnetic", "kind_of_order_is_decided_in_this_method": true, "net_moment_μB_per_formula_unit": 36.38, "magnetisation_T": 1.96, "site_moments_μB": {"Eu1": 6.83, "Eu2": 6.85, "Eu3": 6.87, "Pt": -0.1}, "spin_polarisation_at_fermi_level_percent": 52, "with_spin_orbit": {"sizes_of_spin_moments_μB": {"Eu": 6.81}, "net_spin_moment_μB_per_formula_unit": 36.22}, "without_it_on_the_same_k_points": {"sizes_of_spin_moments_μB": {"Eu": 6.85}, "net_spin_moment_μB_per_formula_unit": 36.39}, "list_of_orders": [{"order": "parallel spins", "energy_meV_per_magnetic_atom": 0}, {"order": "spins opposed in none of the Eu1–Eu3 pairs at 3.59 Å, none of the Eu1–Eu2 pairs at 3.68 Å, none of the Eu2–Eu2 pairs at 3.71 Å and all of the Eu3–Eu3 pairs at 3.71 Å", "energy_meV_per_magnetic_atom": 20}, {"order": "spins opposed in all of the Eu1–Eu3 pairs at 3.59 Å, none of the Eu1–Eu2 pairs at 3.68 Å, none of the Eu2–Eu2 pairs at 3.71 Å and all of the Eu3–Eu3 pairs at 3.71 Å", "energy_meV_per_magnetic_atom": 25}]}, "structure": {"cell": {"a": 16.604, "b": 6.787, "c": 7.738, "beta": 97.31}, "sites": [["Eu", "4e", 0, 0.076, 0.25], ["Eu", "8f", 0.0906, 0.3906, 0.9201], ["Eu", "8f", 0.2182, 0.0754, 0.3198], ["Pt", "8f", 0.1092, 0.2084, 0.5803]], "relaxed_in": "r²SCAN", "starting_structure": "a calculated one from the Materials Project"}, "ground_state": {"method": "r²SCAN", "program": "dft", "energy_above_hull_meV_per_atom": 0}, "notes_on_the_results": {"notes": ["By their coarse meshes of k-points, the list's energies can be several meV off.", "This is the lowest state found from 18 collinear starts. The list's distances and energies, per Eu, are from rougher runs with fewer k-points, on the structure relaxed from parallel spins. With the two compared states relaxed and with the full k-points, the best other state lies 16.2 meV per Eu higher. The list leaves out further states, from +25 up."]}}